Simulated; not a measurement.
{"step": "HCO* → CH* + O*", "face": "Al₃Ta(110)", "about": "Part of a network of reactions for the thermal atomic layer deposition of Al3Ta on itself. The slab was cut from the crystal at rev-vdW-DF2's lattice (a = 3.846, c = 8.550 Å), and is 8.1 Å thick, with its lowest 57% of atoms held and Al outermost. In rev-vdW-DF2 it had the lowest surface energy of 23 endings of 9 low-index faces that aren't polar, each in its smallest cell, at chemical potentials midway between those of the film's equilibria with its two neighbouring solids. In rev-vdW-DF2's tests of this slab with Cl, CO and an adatom, a finer k-mesh than the energies' moved an energy of adsorption by up to 0.01 eV (0.7%), a wider cell (where the site was the same) by 0.01 eV (0.6%), and more held layers by 0.04 eV (2.3%), where the percentages are of those energies' mean size.", "method": "Plane-wave PAW DFT in our DFT code. rev-vdW-DF2 made the structures and vibrations, from starts that learned potentials proposed, and r²SCAN+rVV10, optB88-vdW and RPBE are single points on those structures. optB88-vdW is close kin to rev-vdW-DF2, so their agreement shows little, and RPBE has no dispersion, so it binds large fragments too weakly. A star marks what is adsorbed. Each fragment is alone in its cell on a clean face, where a film that grows is crowded and rough. Energies are electronic, with no zero-point energy unless they say so. The slab is Al66Ta18, with its lowest 48 atoms held, in a cell of 1.40 nm² by 22.5 Å, with a dipole correction. Its k-mesh is 2×2 shifted for structures and 3×3 for energies, which are extrapolated from a Gaussian smearing of 0.2 eV. Each energy had a search for lower electronic states. rev-vdW-DF2's also tested for a magnet, and the other methods have spin only where it found one. Wavenumbers are with the slab held still, so by the reduced mass the stretch of a bond to one of its atoms is too low, by up to about half where that atom is much the lighter. Reactants and products are each at their lowest found, and apart, from runs that aren't among those timed here. Atoms count as bonded within 1.22 times the sum of their covalent radii plus 0.1 Å, and hollows of different stacking aren't told apart.", "search": "The learned potential PET-MAD began 18 scans and 40 guesses with the bonds half made, and refined the lowest, which it also tried at 24 other places. DFT tried 1 of the lowest paths, and a lower one may exist. Moves between sites and conformers are taken to be faster than the step. One calculator jumped between all these structures, which is the likely cause of any warning on its trajectory's energy.", "known_errors": ["Against 15 barriers of small molecules on Ru, Rh, Ir and NiAl, derived from measurements (three are those of functionals that match molecular beams, one of them RPBE), the mean absolute error was 0.41 eV (46% of the mean size) in rev-vdW-DF2, 0.50 (55%) in r²SCAN+rVV10, 0.35 (39%) in optB88-vdW and 0.16 (18%) in RPBE. On average rev-vdW-DF2 put the 7 from the gas 0.56 eV (77%) too low, the 5 splittings on the surface 0.29 eV (31%) too low and the 3 recombinations 0.28 eV (22%) too high. In rev-vdW-DF2, 29 differences between them of over 0.2 eV (0.87 on average) were 58% off, and 86% had the right sign. So rev-vdW-DF2 missed our pass mark (0.2 eV and 25%, with differences under 50% off and 85% right in sign). RPBE met it. Trends between faces are barely tested. No measured case had a halogen, a precursor or a large ligand, or was on Mo or a silicide.", "A random 162 steps were searched again on PET-MAD alone, about three times as hard and from another seed. In rev-vdW-DF2 its top was over 0.1 eV lower (about 14% of a typical barrier) in 24, and that much higher in 11. Only 10 of the lower ones were converged saddles that lead to the products, and those were at most 0.5 eV lower.", "As a test of the program alone, VASP made r²SCAN+rVV10 single points on the same structures for 1099 steps of smaller fragments without spin. Its barriers differed from our DFT code's by a mean 0.004 eV (0.6% of their mean size), and by at most 0.03."], "outcome": "The top is a saddle that was converged on DFT's forces, with a negative curvature along its mode. DFT relaxations from its two sides gave the structures before and after it. Those could stop at 0.05 eV/Å, so either may be a shelf and no true minimum.", "top_above_the_reactants_eV": {"rev-vdW-DF2": 0.08, "r²SCAN+rVV10": 0.1, "optB88-vdW": 0.04, "RPBE": 0.1, "range": "0.06 eV, of values near zero (0.06 eV without RPBE)"}, "reaction_energy_eV": {"rev-vdW-DF2": -1.65, "r²SCAN+rVV10": -1.73, "optB88-vdW": -1.77, "RPBE": -1.54, "range": "0.23 eV, 14% of their mean size (0.12 eV without RPBE)", "signs": "agree"}, "rates": {"about": "By transition-state theory, at kT/h over the highest in free energy of the top and the two sides, with no tunnelling, diffusion or count of equivalent paths. Where two fragments meet, a constant is per site, and is to be multiplied by both coverages. The adsorbate's atoms vibrate harmonically on a rigid slab, with imaginary modes and those under 50 cm⁻¹ raised to that, which understates the entropy of what is loosely bound.", "°C": [200, 300, 400], "forward": {"rev-vdW-DF2_zero_point_change_to_the_top_eV": -0.04, "rev-vdW-DF2_prefactor_over_the_top_at_300_°C_per_s": "8.0e+12", "log10_rate_constant_per_s": {"rev-vdW-DF2": [12.5, 12.6, 12.7], "r²SCAN+rVV10": [12.2, 12.4, 12.5], "optB88-vdW": [12.8, 12.9, 12.9], "RPBE": [12.2, 12.4, 12.5], "range": [0.6, 0.5, 0.4], "range_without_RPBE": [0.6, 0.5, 0.4]}}, "backward": {"rev-vdW-DF2_zero_point_change_to_the_top_eV": -0.01, "rev-vdW-DF2_prefactor_over_the_top_at_300_°C_per_s": "9.2e+12", "log10_rate_constant_per_s": {"rev-vdW-DF2": [-5.3, -2.1, 0.2], "r²SCAN+rVV10": [-6.4, -3.0, -0.6], "optB88-vdW": [-6.3, -2.9, -0.5], "RPBE": [-4.4, -1.4, 0.8], "range": [2.0, 1.6, 1.4], "range_without_RPBE": [1.1, 0.9, 0.8]}}}, "in_rev-vdW-DF2": {"apart": {"HCO*": "C to 1 Al and 1 Ta; O to 2 Al", "CH*": "C to 2 Al and 1 Ta", "O*": "O to 2 Al and 1 Ta"}, "along_the_path": {"before": {"eV_against_the_top_on_the_structures_mesh": -0.08, "parting_C1–O3_Å": 1.5, "bonded": "C to 1 Al and 1 Ta; O to 2 Al"}, "top": {"eV_against_the_top_on_the_structures_mesh": 0.0, "parting_C1–O3_Å": 1.76, "bonded": "C to 1 Al and 1 Ta; O to 2 Al"}, "after": {"eV_against_the_top_on_the_structures_mesh": -1.5, "parting_C1–O3_Å": 3.08, "bonded": "C to 3 Al and 1 Ta; O to 2 Al"}}, "at_the_top": {"bonds_to_the_slab_Å": {"C1–Al(s)": [2.06], "C1–Ta(s)": [2.1], "O3–Al(s)": [1.83, 1.83]}, "own_bonds_Å": {"C1–H2": 1.1, "C1–O3": 1.76}, "bader_charge_e": -2.19, "bader_charges_e": {"C1": -0.86, "H2": 0.05, "O3": -1.38}, "work_function_eV": {"clean": 4.01, "with_it": 4.04}, "d_band_centre_of_the_bonded_atoms_when_clean_eV": 0.47, "largest_move_of_a_slab_atom_Å": 0.48, "wavenumbers_cm-1": "331i 181 376 447 489 534 664 1078 3027", "structure_Å": "C1 0.00 0.00 0.64; H2 -0.42 -0.35 1.59; O3 0.73 1.48 1.24; Ta(s) 0.74 -0.66 -1.22; Al(s) -0.76 1.88 0.26; Al(s) 2.14 1.55 0.08"}}, "run_times": ["a search for a fragment's poses with the learned potential PET-MAD (87 atoms): 228 s on 16 vCPUs (Intel Xeon).", "a search for a step's saddles with the learned potential PET-MAD (87 atoms): 828 s on 16 vCPUs (Intel Xeon).", "rev-vdW-DF2 search for a saddle and its ends in our DFT code, with the learned potential PET-MAD choosing the steps (87 atoms): 1,710 s on 16 vCPUs (Intel Xeon).", "rev-vdW-DF2 relaxation of a slab in our DFT code (84 atoms): 35 s on 16 vCPUs (AMD EPYC).", "rev-vdW-DF2 single point on a slab in our DFT code, with a search for lower electronic states, 3 runs (84 to 87 atoms): 15 to 180 s each on 16 vCPUs (AMD EPYC).", "r²SCAN+rVV10 single point on a slab in our DFT code, with a search for lower electronic states, 2 runs (84 to 87 atoms): 89 to 398 s each on 16 vCPUs (AMD EPYC, Intel Xeon).", "optB88-vdW single point on a slab in our DFT code, with a search for lower electronic states, 2 runs (84 to 87 atoms): 43 to 67 s each on 16 vCPUs (AMD EPYC, Intel Xeon).", "RPBE single point on a slab in our DFT code, with a search for lower electronic states, 2 runs (84 to 87 atoms): 25 to 33 s each on 16 vCPUs (AMD EPYC).", "rev-vdW-DF2 force constants of an adsorbate by finite differences in our DFT code (87 atoms): 410 s on 16 vCPUs (Intel Xeon)."]}